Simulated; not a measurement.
{"formula": "NaTlGeCl4", "space_group": "P2_1/m", "property": "Bader charges", "method": {"name": "r²SCAN+rVV10, with Bader's analysis of the density", "program": "our DFT code", "known_error": "In our tests on over 100 crystals, our DFT code's and VASP's mean charges of an element differed by 0.01 e in the median, and by about 0.3 e at most, in perchlorates, where our DFT code's match a calculation with all the electrons."}, "notes": ["Sites are numbered by element in the order of the structure's list, and are given only where an element's atoms differ by 0.05 e or more.", "A Bader charge is not an oxidation state: in a salt it's usually smaller, and in an alloy it also counts how the atoms share the space.", "Our own script averages the atoms' charges, and gives any maximum of the density on a bond between two like atoms of a non-metal or metalloid to those atoms.", "The values leave out spin–orbit coupling.", "The remaining notes are on the crystal's structure and ground state.", "Without spin–orbit coupling, the gap in r²SCAN+rVV10 of a halide of Tl or Pb is typically about 10% too narrow.", "With spin–orbit coupling a gap in r²SCAN+rVV10 is usually too narrow, so it needn't be nearer the real one than the gap without."], "caution": "The crystal's structure or ground state is in some doubt; see the notes after the results.", "values": {"mean_charges_e": {"Na": 0.9, "Tl": 0.73, "Ge": 1.14, "Cl": -0.69}, "charges_of_unlike_sites_e": {"Cl1": -0.74, "Cl2": -0.66, "Cl3": -0.68}, "mean_basin_volumes_Å3": {"Na": 10.2, "Tl": 34.4, "Ge": 20.1, "Cl": 32.7}}, "structure": {"cell": {"a": 8.577, "b": 6.571, "c": 8.977, "beta": 128.65}, "sites": [["Na", "2e", 0.1115, 0.25, 0.4497], ["Tl", "2e", 0.7456, 0.25, 0.8825], ["Ge", "2e", 0.5594, 0.25, 0.2098], ["Cl", "2e", 0.1567, 0.25, 0.177], ["Cl", "2e", 0.7416, 0.25, 0.5386], ["Cl", "4f", 0.232, 0.4971, 0.7712]], "relaxed_in": "r²SCAN+rVV10", "starting_structure": "a calculated one from the Alexandria database"}, "ground_state": {"method": "r²SCAN+rVV10", "program": "our DFT code", "energy_above_hull_meV_per_atom": 102, "magnetic_order": "none"}, "notes_on_the_results": {"notes": ["The remaining notes are on the crystal's structure and ground state.", "The crystal's relaxation moved far from the starting structure.", "Started from a learned potential's guess instead, DFT relaxes the crystal into another form, with space group P2_1/m and 26.36 Å³ per atom, which is 33 meV per atom lower, and which the energy above the hull doesn't count."]}, "run_times": {"this_property": ["Our DFT code, r²SCAN+rVV10 single point with Bader charges (14 atoms, 120 k-points): 17 s on 16 vCPUs (Intel Xeon)."]}}